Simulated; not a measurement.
{"material": "amorphous Si₄₁Sc₂₂Ta₂₁La₁₆ oxynitride with 9% N", "family": "silicate, aluminate and oxynitride glasses", "design": {"Al": 0, "Mg": 0, "Sr": 0, "La": 16, "Y": 0, "Sc": 22, "Ta": 21, "Ti": 0, "nitrogen": 9}, "nominal_atomic_percent": {"Si": 14.47, "Sc": 7.77, "Ta": 7.41, "La": 5.65, "O": 58.87, "N": 5.82}, "method": "A learned potential (a NEP fitted to r²SCAN) cooled 16 melts of about 400 atoms from 3660 K at 7 K/ps in LAMMPS. Anions were kept from pairing in the melts, and any percentage of N in the name is of the anions. The densities and neighbours are the potential's, at 300 K, over the 16 that stayed amorphous. The mean coordination counts the anions around a cation, which lie within 3.2 Å of La, 2.75 Å of Sc, 2.1 Å of Si and 2.6 Å of Ta, or 0.1 Å more for nitrogen. The neighbours are counted in the same way. The rest are means over small cells, which the potential quenched faster. r²SCAN in the DFT code relaxed the atoms without spin, in a cell whose volume the potential had set, and HSE06 was run on the result. A gap lies between a cell's highest filled and lowest empty levels at Γ, so tail and defect states count. The formation energy is from the elements' crystals and O₂ and N₂ molecules, with no correction. The quench is many orders of magnitude faster than any real melt's, and the glass has no hydrogen or pores, so a deposited film may be denser or lighter. This composition may crystallise, unmix or lose nitrogen when it is really melted.", "check_against_measurements": {"summary": "This method's density was compared with 56 measurements on bulk silicate, aluminate and oxynitride glasses, of which 23 were new after the potential's last refit. It was 4% low on average and 11% low at worst, in the only glass with Ta, and a change between two glasses was off by 3.7% (root mean square). Only one glass had Ti, and every one with nitrogen also had Mg, Sr, Sc, Y or La. The number density is the same quantity over the known mean mass, so it has the same errors. No deposited film was compared, and nor was any gap, formation energy or coordination number.", "properties": {"density": {"bar": "met", "least_change_taken_as_resolved": "8%"}, "number density": {"bar": "met", "least_change_taken_as_resolved": "8%"}}}, "density_g_per_cm3": {"mean": 4.67, "standard_error": 0.014}, "atoms_per_nm3": {"mean": 72.025, "standard_error": 0.23}, "mean_coordination": {"mean": 5.251, "standard_error": 0.013}, "formation_energy_ev_per_atom": {"mean": -3.037, "standard_error": 0.006}, "r2scan_gap_ev": {"mean": 3.436, "standard_error": 0.069}, "hse06_gap_ev": {"mean": 4.439, "standard_error": 0.079}, "each_glass_density_g_per_cm3": [4.666, 4.714, 4.609, 4.675, 4.752, 4.694, 4.656, 4.717, 4.713, 4.617, 4.596, 4.679, 4.558, 4.752, 4.671, 4.645], "neighbours": {"La": {"O": {"number": 6.906, "distance_angstrom": 2.586}, "N": {"number": 0.518, "distance_angstrom": 2.72}}, "Sc": {"O": {"number": 5.392, "distance_angstrom": 2.155}, "N": {"number": 0.36, "distance_angstrom": 2.275}}, "Si": {"O": {"number": 3.474, "distance_angstrom": 1.637}, "N": {"number": 0.528, "distance_angstrom": 1.712}}, "Ta": {"O": {"number": 4.703, "distance_angstrom": 2.005}, "N": {"number": 0.806, "distance_angstrom": 2.005}}}, "small_cells": {"asked": 6, "relaxed": 6, "with_hse06": 6, "whose_relaxation_ended_early": 0, "with_crystalline_order": 0}, "run_times": ["a learned potential's quench at 7 K/ps in LAMMPS, 4 melts to a run, 4 runs (399 to 402 atoms): 2,473 to 3,801 s each on 4 vCPUs (AMD EPYC, Intel Xeon).", "a learned potential's quench of 6 small cells in LAMMPS (82 atoms): 240 s on 4 vCPUs (AMD EPYC).", "r²SCAN relaxation, 6 runs (77 to 82 atoms): 58 to 120 s each on 16 vCPUs (Intel Xeon).", "r²SCAN single point, 6 runs (77 to 82 atoms): 11 to 29 s each on 16 vCPUs (AMD EPYC, Intel Xeon).", "HSE06 single point, 6 runs (77 to 82 atoms): 24 to 35 s each on 16 vCPUs (Intel Xeon)."]}